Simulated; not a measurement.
{"formula": "Ir3Sn7", "space_group": "Im-3m", "property": "phonon spectrum", "method": {"name": "harmonic phonons by finite displacements in r²SCAN", "program": "The DFT code for the forces and phonopy 4.13 for the interpolation, with our own scripts for the force constants and sums", "known_error": "In our tests on crystals that r²SCAN makes metals without moments, the entropy at 298 K was typically 2% from the measured one and at worst 13% too low (13 crystals), the highest optical frequency at Γ, without any longitudinal shift, typically 4% and at worst 14% (14), and the zone's boundary wasn't tested."}, "notes": ["The force constants are from frozen waves at 3 distinct wavevectors, on a superlattice that is at least 16 Å across.", "The electrons are smeared by 0.15 eV, which weakens any anomaly that comes from the Fermi surface.", "The sums over the modes are given whether or not the crystal survives to each temperature, and leave out anharmonicity, thermal expansion and the electrons' part.", "The k-points can move a metal's low modes far: in our tests a denser mesh raised one by half in one metal, and made a large imaginary one real in another.", "An instability that the Fermi surface causes between the calculated wavevectors could be missed, as could a weak one to a uniform strain.", "The Debye temperature is that of a Debye spectrum with the same mean frequency, and can lie far from the usual one, which rests on the sound waves.", "The dispersion's lines are in the reciprocal axes of the conventional cell, and run from Γ up to the wave that doubles the primitive cell. A point with * is interpolated, which is least sure for the lowest branches, and can make a real mode imaginary.", "The values leave out spin–orbit coupling.", "The remaining notes are on the crystal's structure and ground state.", "r²SCAN puts grey tin, the reference for Sn, about 0.1 eV per atom too far below white tin, the metal (against the real difference in Mehl et al., arXiv:2010.07168). So a metal's formation energy can be about 0.1 eV too high for each Sn atom, as our fit to measured intermetallics also finds, with a wide scatter. That changes its energy above the hull only where elemental Sn is a competing phase."], "caution": "Some of these results are doubtful; see the notes after them.", "structure": {"cell": {"a": 9.428}, "sites": [["Ir", "12e", 0.342, 0, 0], ["Sn", "12d", 0.25, 0, 0.5], ["Sn", "16f", 0.1648, 0.1648, 0.1648]], "relaxed_in": "r²SCAN", "starting_structure": "a measured one from the Crystallography Open Database"}, "values": {"has_imaginary_modes": false, "highest_frequency_cm-1": 229, "optical_frequencies_at_gamma_cm-1": [58, 77, 77, 77, 87, 87, 87, 89, 89, 89, 96, 96, 96, 112, 112, 113, 113, 113, 114, 114, 114, 116, 116, 119, 119, 119, 125, 125, 125, 130, 130, 130, 136, 136, 136, 140, 143, 143, 143, 156, 164, 164, 164, 173, 173, 173, 181, 181, 181, 182, 182, 193, 193, 199, 199, 199, 229], "frequencies_at_zone_boundary_cm-1": {"N": [56, 57, 58, 59, 72, 75, 79, 86, 86, 88, 92, 94, 96, 96, 97, 98, 99, 99, 100, 101, 106, 107, 108, 108, 109, 118, 118, 119, 121, 122, 124, 124, 129, 130, 131, 135, 137, 141, 147, 149, 153, 156, 157, 162, 163, 166, 168, 172, 173, 176, 180, 185, 187, 189, 194, 197, 199, 203, 213, 216], "H": [68, 68, 68, 71, 71, 71, 74, 74, 74, 83, 83, 83, 88, 88, 88, 99, 99, 102, 102, 102, 106, 106, 106, 113, 113, 113, 117, 117, 117, 118, 118, 134, 134, 134, 136, 148, 148, 148, 153, 154, 154, 154, 160, 160, 164, 164, 164, 167, 167, 167, 182, 182, 182, 186, 199, 199, 200, 212, 212, 212]}, "dispersion_cm-1": {"(ζ, 0, 0)": {"ζ = 0": [0, 0, 0, 58, 77, 77, 77, 87, 87, 87, 89, 89, 89, 96, 96, 96, 112, 112, 113, 113, 113, 114, 114, 114, 116, 116, 119, 119, 119, 125, 125, 125, 130, 130, 130, 136, 136, 136, 140, 143, 143, 143, 156, 163, 163, 163, 173, 173, 173, 181, 181, 181, 182, 182, 193, 193, 199, 199, 199, 229], "ζ = 1/2*": [43, 43, 64, 74, 76, 76, 77, 81, 82, 82, 85, 88, 90, 90, 98, 98, 101, 105, 105, 105, 106, 106, 110, 114, 114, 114, 115, 116, 122, 123, 123, 126, 134, 134, 137, 137, 141, 142, 145, 147, 149, 149, 155, 165, 167, 167, 167, 170, 170, 178, 181, 181, 185, 189, 194, 196, 197, 206, 206, 222], "ζ = 1": [68, 68, 68, 71, 71, 71, 74, 74, 74, 83, 83, 83, 88, 88, 88, 99, 99, 102, 102, 102, 106, 106, 106, 113, 113, 113, 117, 117, 117, 118, 118, 134, 134, 134, 136, 148, 148, 148, 153, 154, 154, 154, 160, 160, 164, 164, 164, 167, 167, 167, 182, 182, 182, 186, 199, 199, 200, 212, 212, 212]}, "(ζ, ζ, 0)": {"ζ = 0": [0, 0, 0, 58, 77, 77, 77, 87, 87, 87, 89, 89, 89, 96, 96, 96, 112, 112, 113, 113, 113, 114, 114, 114, 116, 116, 119, 119, 119, 125, 125, 125, 130, 130, 130, 136, 136, 136, 140, 143, 143, 143, 156, 163, 163, 163, 173, 173, 173, 181, 181, 181, 182, 182, 193, 193, 199, 199, 199, 229], "ζ = 1/4*": [31, 32, 54, 61, 74, 75, 77, 82, 87, 87, 87, 89, 93, 95, 96, 97, 105, 106, 108, 109, 110, 111, 112, 112, 115, 116, 117, 118, 121, 123, 124, 124, 129, 133, 134, 135, 139, 141, 142, 146, 147, 148, 149, 165, 166, 168, 172, 172, 172, 176, 180, 183, 184, 185, 194, 195, 199, 201, 204, 225], "ζ = 1/2": [56, 57, 58, 59, 72, 75, 79, 86, 86, 88, 92, 94, 96, 96, 97, 98, 99, 99, 100, 101, 106, 107, 108, 108, 109, 118, 118, 119, 121, 122, 124, 124, 129, 130, 131, 135, 137, 141, 147, 149, 153, 156, 157, 162, 163, 166, 168, 172, 173, 176, 180, 185, 187, 189, 194, 197, 199, 203, 213, 216]}, "(ζ, ζ, ζ)": {"ζ = 0": [0, 0, 0, 58, 77, 77, 77, 87, 87, 87, 89, 89, 89, 96, 96, 96, 112, 112, 113, 113, 113, 114, 114, 114, 116, 116, 119, 119, 119, 125, 125, 125, 130, 130, 130, 136, 136, 136, 140, 143, 143, 143, 156, 163, 163, 163, 173, 173, 173, 181, 181, 181, 182, 182, 193, 193, 199, 199, 199, 229], "ζ = 1/2*": [63, 63, 63, 66, 66, 67, 67, 67, 83, 96, 96, 96, 96, 96, 101, 101, 101, 101, 108, 108, 108, 109, 109, 111, 111, 111, 113, 119, 119, 119, 127, 127, 127, 128, 128, 128, 131, 131, 149, 149, 149, 160, 166, 166, 166, 171, 171, 171, 172, 172, 172, 185, 185, 194, 194, 194, 207, 207, 207, 213], "ζ = 1": [68, 68, 68, 71, 71, 71, 74, 74, 74, 83, 83, 83, 88, 88, 88, 99, 99, 102, 102, 102, 106, 106, 106, 113, 113, 113, 117, 117, 117, 118, 118, 134, 134, 134, 136, 148, 148, 148, 153, 154, 154, 154, 160, 160, 164, 164, 164, 167, 167, 167, 182, 182, 182, 186, 199, 199, 200, 212, 212, 212]}}, "density_of_states": {"bin_width_cm-1": 20, "percent_of_modes": [0, 1, 3, 10, 15, 20, 14, 9, 13, 10, 5, 1]}, "mean_frequency_cm-1": 129, "mean_frequency_by_element_cm-1": {"Ir": 121, "Sn": 133}, "debye_temperature_of_the_mean_frequency_K": 248, "widest_gap_cm-1": 0, "zero_point_energy_meV_per_atom": 24.1, "vibrational_free_energy_meV_per_atom": {"50 K": 23, "100 K": 18, "200 K": -5, "298 K": -40, "600 K": -190, "1000 K": -450}, "vibrational_entropy_J_per_K_mol_atoms": {"50 K": 4.5, "100 K": 14.5, "200 K": 29.2, "298 K": 38.7, "600 K": 55.8, "1000 K": 68.4}, "isochoric_heat_capacity_J_per_K_mol_atoms": {"50 K": 9.7, "100 K": 18.6, "200 K": 23.1, "298 K": 24.1, "600 K": 24.7, "1000 K": 24.9}, "isochoric_specific_heat_at_298_K_J_per_g_K": 0.171, "mean_on_site_force_constant_N_per_m": {"Ir": 180, "Sn": 138}, "rms_displacement_along_one_axis_at_298_K_Å": {"Ir": 0.063, "Sn": 0.074}, "rms_displacement_along_one_axis_at_0_K_Å": {"Ir": 0.029, "Sn": 0.035}}, "ground_state": {"method": "r²SCAN", "program": "dft", "energy_above_hull_meV_per_atom": 23, "magnetic_order": "none"}, "notes_on_the_results": {"notes": ["The zone's boundary is listed only where a wave doubles the cell. The softest mode there has 70% of its kinetic energy on Sn and 30% on Ir, and moves the atoms mostly across the wavevector. Sn moves furthest.", "The spectrum has no gap wider than 6 cm⁻¹.", "It's calculated as a metal, without LO–TO splitting, so if the real crystal has a gap, the top of each band of modes may be too low.", "The remaining notes are on the crystal's structure and ground state.", "Spin–orbit coupling takes the ground state's density of states at the Fermi level from 0.09 to 0.18 per eV per atom."]}, "run_times": {"this_property": ["r²SCAN single point (20 atoms, 6×6×6 k-mesh): 57 s on 4 vCPUs (Intel Xeon).", "r²SCAN single point, 17 runs: from 77 s (20 atoms, 6×6×6 k-mesh) to 6.1 min (40 atoms, 108 k-points) on 16 vCPUs, summing to 52 min.", "phonopy, phonon spectrum and thermal properties from given force constants (20 atoms): 2 s on 4 vCPUs (AMD EPYC).", "phonopy, phonon density of states from given force constants (20 atoms): 2 s on 4 vCPUs (AMD EPYC).", "phonopy, phonon dispersion from given force constants (20 atoms): 2 s on 4 vCPUs (AMD EPYC).", "Together these used 14 vCPU-hours."]}}